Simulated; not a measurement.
{"formula": "SrRhO3", "space_group": "Pnma", "property": "electric field gradients and quadrupole couplings", "method": {"name": "r²SCAN", "program": "dft", "known_error": "In our tests on 74 crystals, none a known magnet or with a U, 83 quadrupole couplings lay typically 10% from the measured ones, but small ones can be far off, and in four salts with nearly degenerate d orbitals Fe's Mössbauer splittings were mostly 1.6 to 3 times too large."}, "notes": ["The gradients are for atoms at rest. Vzz is the tensor's principal value of largest size. A coupling is the size of eQVzz/h, for the isotope's tabulated quadrupole moment Q (Stone, IAEA, INDC(NDS)-0833, 2021). A site's number counts its element's sites in the structure's order.", "The gradients are those of the magnetic state, whose order, uneven filling of the orbitals or slight distortion can give a site a gradient or an asymmetry that the structure's symmetry forbids. Where it makes a site's atoms differ, the largest is given. An NQR line leaves out the hyperfine field of that order, which would split it.", "The remaining notes are on the crystal's structure and ground state.", "Without a U, r²SCAN can turn an insulating oxide or halide with moments into a metal.", "r²SCAN can give a metal moments that are too large, or that the real one lacks, and can choose the wrong order."], "caution": "Some of these results are doubtful; see the notes after them.", "structure": {"cell": {"a": 5.564, "b": 7.85, "c": 5.554}, "sites": [["Sr", "4c", 0.0358, 0.25, 0.4942], ["Rh", "4a", 0, 0, 0], ["O", "4c", 0.489, 0.25, 0.5697], ["O", "8d", 0.2095, 0.5358, 0.7094]], "relaxed_in": "r²SCAN", "starting_structure": "a calculated one from the Materials Project"}, "values": {"sites": {"Sr": {"Vzz_1e21_V_per_m2": 4.77, "asymmetry": 0.85, "isotope": "87Sr", "quadrupole_coupling_size_MHz": 35.2, "highest_NQR_line_MHz": 5.5}, "Rh": {"Vzz_1e21_V_per_m2": 5.61, "asymmetry": 0.31}, "O1": {"Vzz_1e21_V_per_m2": 13.0, "asymmetry": 0.06, "Vzz_axis": "along b (towards a neighbouring Rh)", "isotope": "17O", "quadrupole_coupling_size_MHz": 8.04, "highest_NQR_line_MHz": 2.41}, "O2": {"Vzz_1e21_V_per_m2": 12.9, "asymmetry": 0.1, "Vzz_axis": "towards a neighbouring Rh", "isotope": "17O", "quadrupole_coupling_size_MHz": 8.0, "highest_NQR_line_MHz": 2.4}}}, "ground_state": {"method": "r²SCAN", "program": "dft", "energy_above_hull_meV_per_atom": 19, "magnetic_order": "ferromagnetic"}, "notes_on_the_results": {"notes": ["By Löwdin's projections, O1's p orbital along the axis of Vzz holds 1.44 electrons, and the two across it 1.73 each on average; O2's p orbital along the axis of Vzz holds 1.44 electrons, and the two across it 1.73 each on average. These counts move charge from anions to cations, so they compare only between sites with like neighbours, and to about 0.03 electron. In our tests such counts followed large changes of a gradient, but not always those of about 10%.", "At Sr and Rh, a coarser mesh of k-points may change the gradient by up to a quarter, or by 0.04 × 10²¹ V/m² where it is small.", "Where the asymmetry is near 1, Vzz's sign and axis say little.", "The remaining notes are on the crystal's structure and ground state.", "The crystal lies 19 meV per atom above another structure of this formula, one built by analogy with a form of CaRhO₃, in space group Cmcm.", "The ground state leaves out spin–orbit coupling, which is strong on Rh, and can change or remove the moments, and with them the order and any gap."]}, "run_times": {"this_property": ["r²SCAN single point with electric field gradients, 2 runs (20 atoms, spin-polarised): 42 s (392 k-points) and 64 s (768 k-points) on 16 vCPUs (AMD EPYC).", "r²SCAN single point (20 atoms, 512 k-points, spin-polarised): 1.8 min on 16 vCPUs (Intel Xeon).", "Together these used 57 vCPU-minutes."]}}